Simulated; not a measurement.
{"formula": "Pb7O4(BO3)Br3", "space_group": "C2/c", "property": "relaxed structure and ground state", "method": {"name": "PBE+D3", "program": "dft", "in_general": "The crystal is relaxed with density functional theory in a plane-wave PAW code, using PBE+D3, with spin. That is PBE, a GGA functional, with the D3(BJ) correction for dispersion forces. DFT starts from a learned potential's guess (PET-MAD or PET-OMat) where that lies near the starting structure, and from the starting structure too where the guess goes far. A few collinear magnetic orders are tried wherever a moment survives, and the relaxation keeps the starting symmetry unless such an order lowers it. All this is at 0 K, for perfectly ordered crystals, without zero-point energy, spin–orbit coupling or a Hubbard U.", "caveats": ["Spin–orbit coupling, which is left out, may narrow this gap. In our tests on 186 insulators with lead, pooled over methods from PBE and r²SCAN to hybrids and G₀W₀, it took 0.3 eV off the gap in the median, and up to 1.4."]}, "structure": {"cell": {"a": 16.266, "b": 8.986, "c": 21.399, "beta": 96.94}, "sites": [["Pb", "8f", 0.0329, 0.153, 0.947], ["Pb", "8f", 0.0372, 0.2399, 0.115], ["Pb", "8f", 0.1129, 0.461, 0.5143], ["Pb", "8f", 0.1138, 0.3647, 0.6831], ["Pb", "8f", 0.1401, 0.2326, 0.2835], ["Pb", "8f", 0.1907, 0.0647, 0.5759], ["Pb", "8f", 0.2296, 0.1665, 0.8554], ["B", "8f", 0.218, 0.002, 0.7143], ["O", "8f", 0.0151, 0.3473, 0.019], ["O", "8f", 0.0648, 0.0456, 0.05], ["O", "8f", 0.1022, 0.2606, 0.5878], ["O", "8f", 0.1417, 0.4233, 0.124], ["O", "8f", 0.1907, 0.1096, 0.1722], ["O", "8f", 0.2299, 0.0324, 0.2782], ["O", "8f", 0.2319, 0.1445, 0.6938], ["Br", "4c", 0.25, 0.25, 0], ["Br", "4e", 0, 0.962, 0.25], ["Br", "8f", 0.0771, 0.4599, 0.8467], ["Br", "8f", 0.1687, 0.1419, 0.4178]], "relaxed_in": "PBE+D3", "starting_structure": "a measured one from the Crystallography Open Database", "before_relaxation": {"space_group": "C2/c", "cell": {"a": 16.197, "b": 8.928, "c": 21.278, "beta": 97.88}, "sites": [["Pb", "8f", 0.0327, 0.1523, 0.9465], ["Pb", "8f", 0.0384, 0.2387, 0.1143], ["Pb", "8f", 0.1122, 0.4602, 0.5144], ["Pb", "8f", 0.1144, 0.3654, 0.6833], ["Pb", "8f", 0.1393, 0.2347, 0.2827], ["Pb", "8f", 0.1901, 0.0647, 0.5756], ["Pb", "8f", 0.2295, 0.1655, 0.8533], ["B", "8f", 0.2165, 0.0036, 0.716], ["O", "8f", 0.0158, 0.3455, 0.0181], ["O", "8f", 0.066, 0.0442, 0.0491], ["O", "8f", 0.1024, 0.2611, 0.5892], ["O", "8f", 0.1428, 0.4212, 0.1253], ["O", "8f", 0.1899, 0.1037, 0.1706], ["O", "8f", 0.2286, 0.0388, 0.279], ["O", "8f", 0.2336, 0.1463, 0.6986], ["Br", "4c", 0.25, 0.25, 0], ["Br", "4e", 0, 0.9516, 0.25], ["Br", "8f", 0.0765, 0.4611, 0.8505], ["Br", "8f", 0.1693, 0.1418, 0.417]]}}, "values": {"volume_Å3_per_atom": 21.56, "density_g_per_cm3": 7.76, "formation_energy_eV_per_atom": -1.327, "band_gap_eV": 1.81, "least_direct_gap_eV": 1.84, "magnetic_order": "none"}, "measured": ["Measured at an unlisted temperature: a = 16.197 Å, b = 8.928 Å, c = 21.278 Å and β = 97.88° (Dong et al., Inorganic Chemistry, 2013; COD 4336254). The relaxed volume is 1.9% larger. In the measured cell, the relaxed fractional coordinates put every atom within 0.11 Å of its measured place."], "notes_on_the_results": {"notes": ["Relaxed Pb₇O₄(BO₃)Br₃: space group C2/c, 72 atoms in the primitive cell, 21.56 Å³ per atom, 7.76 g/cm³", "Neighbours: Pb1 has 4 O at 2.37 to 2.43 Å, 3 Br (1 at 3.55, 1 at 3.62 and 1 at 3.68 Å) and 6 Pb at 3.67 to 3.92 Å [1 more Br at 4.31 Å]. Pb2 has 4 O (3 at 2.26 to 2.36 and 1 at 2.89 Å), 3 Br (1 at 3.43, 1 at 3.45 and 1 at 3.92 Å) and 9 Pb at 3.67 to 3.99 Å [1 more Br at 4.48 Å]. Pb3 has 4 O (2 at 2.35, 1 at 2.41 and 1 at 2.56 Å) and 4 Br at 3.46 to 3.79 Å [PbO₄Br₄ square antiprism; 1 more Br at 4.54 Å]. Pb4 has 4 O (2 at 2.23 to 2.36 and 2 at 2.74 to 2.75 Å, the nearest two 81° apart), 3 Br (1 at 3.21, 1 at 3.72 and 1 at 3.84 Å) and 6 Pb at 3.71 to 4.08 Å [1 more Br at 4.36 Å]. Pb5 has 3 O (1 at 2.33, 1 at 2.36 and 1 at 2.84 Å, the nearest two 80° apart) and 3 Br (1 at 2.97, 1 at 3.29 and 1 at 3.35 Å). Pb6 has 4 O (2 at 2.28 to 2.31 and 2 at 2.59 to 2.63 Å, the nearest two 79° apart) and 3 Br (1 at 3.43, 1 at 3.46 and 1 at 3.48 Å) [1 more Br at 4.05 Å]. Pb7 has 3 O (1 at 2.24, 1 at 2.43 and 1 at 2.50 Å) and 3 Br (1 at 3.16, 1 at 3.28 and 1 at 3.61 Å) [1 more O at 3.47 Å]. B has 3 O (1 at 1.38 and 2 at 1.39 Å). O1, O2 and O3 have 4 Pb at 2.23 to 2.43 Å. O4 has 4 Pb (1 at 2.24, 2 at 2.36 and 1 at 2.56 Å). O5 has 1 B at 1.39 Å and 4 Pb at 2.50 to 2.89 Å. O6 has 1 B at 1.39 Å and 3 Pb (1 at 2.33, 1 at 2.43 and 1 at 2.74 Å). O7 has 1 B at 1.38 Å and 3 Pb (1 at 2.36, 1 at 2.63 and 1 at 2.75 Å). Br1 has 8 Pb (2 at 3.16, 4 at 3.46 and 2 at 3.68 Å). Br2 has 6 Pb (2 at 3.35, 2 at 3.84 and 2 at 3.92 Å, the nearest two 87° apart). Br3 has 7 Pb at 3.21 to 3.72 Å. Br4 has 6 Pb at 2.97 to 3.55 Å. The shortest Pb–B distance is 2.95 Å.", "Formation energy: −1.327 eV per atom, from fcc Pb (space group Fm-3m), α-rhombohedral B (space group R-3m), O₂ molecules and solid Br₂ (space group Cmce).", "Magnetism: no moments survive from a start with parallel spins.", "Band gap (PBE+D3): 1.81 eV, indirect, from a point near k = (0, 0.36, 0) to Γ. At their nearest, the two edges' k-points lie 0.25 Å⁻¹ apart. The least direct gap is 1.84 eV, at Γ. Spin–orbit coupling, which is left out, may narrow this gap. In our tests on 186 insulators with lead, pooled over methods from PBE and r²SCAN to hybrids and G₀W₀, it took 0.3 eV off the gap in the median, and up to 1.4. Here k is in the reciprocal axes of the conventional cell."]}, "run_times": {"this_calculation": ["The learned potential PET-MAD, first guess at the structure, which DFT may not use (72 atoms): 17 s on 4 vCPUs (AMD EPYC).", "PBE+D3 single point (72 atoms, 9 k-points, spin-polarised): 90 s on 16 vCPUs (AMD EPYC).", "PBE+D3 relaxation, 2 runs (72 atoms): 49 s (30 k-points, 2 steps) and 53 s (9 k-points, 10 steps) on 16 vCPUs (AMD EPYC).", "PBE+D3 single point with band energies, 2 runs (72 atoms, 9 k-points): 27 s (bands at 13 k-points) and 56 s (bands at 32 k-points) on 16 vCPUs (AMD EPYC).", "s-dftd3, D3 dispersion energies at several volumes (72 atoms): 2 s on 4 vCPUs (AMD EPYC).", "Together these used 75 vCPU-minutes."]}}